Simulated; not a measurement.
{"formula": "EuPaAs2", "space_group": "R-3m", "property": "magnetic ground state among collinear orders", "method": {"name": "r²SCAN+rVV10", "program": "dft", "known_error": "On compounds of Ce, Yb and the actinides in our tests, it told rightly whether a magnet has a net moment or is an antiferromagnet in 29 of 41, and gave moments to 30 of 43 that have no magnetic order. Its competing phases and elements may have used any of our builds. Put on one zero, their energies agreed within 0.13 meV per atom in nine of ten, but about one magnetic run in fifty ended in another state."}, "notes": ["The moments are spins alone, and a site's is that within a sphere whose radius is about 0.4 of its atom's shortest bond.", "The values with spin–orbit coupling rest on a further run, with no atom moved and the spins started along c. All the others leave it out.", "Few compounds of Pa have been made, so a missing competing phase is likelier than usual.", "r²SCAN can make the volume of a compound of divalent Eu 5% too small.", "A partly filled 5f shell has several states in r²SCAN, and a calculation can end in one that is up to 0.1 eV per atom above the lowest, with another gap and another ranking of the magnetic orders. In our tests, r²SCAN's volumes for metals with moments on uranium, plutonium or americium ran from 6% too small to 15% too large.", "r²SCAN+rVV10 can give a metal moments that are too large, or that the real one lacks, and can choose the wrong order."], "caution": "Some of these results are doubtful; see the notes after them.", "values": {"magnetic_order": "antiferromagnetic", "kind_of_order_is_decided_in_this_method": false, "net_moment_μB_per_formula_unit": 0.0, "site_moments_μB": {"Eu": [6.73, -6.73], "Pa": [0.51, -0.51], "As": [0.05, -0.05, 0.01, -0.01]}, "with_spin_orbit": {"sizes_of_spin_moments_μB": {"Eu": 6.69, "Pa": 0.36}}, "without_it_on_the_same_k_points": {"sizes_of_spin_moments_μB": {"Eu": 6.73, "Pa": 0.51}}, "list_of_orders": [{"order": "the ground state's order (spins opposed in none of the Pa–Pa pairs at 4.18 Å, none at 7.24 Å, all at 7.31 Å and none of the Eu–Eu pairs at 4.18 Å)", "energy_meV_per_magnetic_atom": -3.8}, {"order": "spins opposed in none of the Pa–Pa pairs at 4.18 Å, none at 7.24 Å, none at 7.31 Å and half of the Eu–Eu pairs at 4.18 Å", "energy_meV_per_magnetic_atom": 0.0}, {"order": "parallel spins", "energy_meV_per_magnetic_atom": 0}]}, "structure": {"cell": {"a": 4.178, "c": 20.694}, "sites": [["Eu", "3a", 0, 0, 0], ["Pa", "3b", 0, 0, 0.5], ["As", "6c", 0, 0, 0.2441]], "relaxed_in": "r²SCAN+rVV10", "starting_structure": "a calculated one from the Alexandria database"}, "ground_state": {"method": "r²SCAN+rVV10", "program": "dft", "energy_above_hull_meV_per_atom": 3}, "notes_on_the_results": {"notes": ["By their coarse meshes of k-points, the list's energies can be several meV off.", "The moments on protactinium are the spins alone, without the orbital moment, which opposes the spin and is usually as large or larger. The real moments on protactinium, and their order, may be quite different, and in many such metals they vanish.", "The magnetic order is undecided, since the lowest states are too close to rank with confidence. One of them has a net moment of 7.7 μB per formula unit, and the values are for another. Pa spins are parallel out to 7.24 Å, and opposed in all of the Pa–Pa pairs at 7.31 Å and in none at 8.36 Å. Eu spins are parallel out to 7.24 Å, and opposed in all of the Eu–Eu pairs at 7.31 Å and in none at 8.36 Å. The spins form (001) layers 3.4 Å apart, two up and two down.", "This is the lowest state found from 11 collinear starts. The list's distances and energies, per Eu or Pa atom, are from rougher runs with fewer k-points, on the structure relaxed from parallel spins. With the full k-points, and relaxed only where that promised a gain, this state lies 3.5 meV per Eu or Pa atom below parallel spins. Relaxing this order promised next to no gain, so its structure is the one to which the parallel start relaxed. The list leaves out further states, from +0.8 up.", "r²SCAN puts europium's filled 4f states too high, which often closes a gap. In that functional the crystal's electrons nearly fill whole bands, so the real one may well be a semiconductor. DFT can miss strong correlation in the 5f bands of protactinium, so the real states at the Fermi level may be quite different.", "Spin–orbit coupling takes the ground state's density of states at the Fermi level from 0.93 to 1.26 per eV per atom. So large a change may come from a sharp peak, and is then unreliable."]}}